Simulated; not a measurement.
{"formula": "MgICl", "space_group": "C2/m", "property": "electric field gradients and quadrupole couplings", "method": {"name": "r²SCAN+rVV10", "program": "dft", "known_error": "In our tests on 74 crystals, 83 quadrupole couplings of various elements lay typically 10% from the measured ones, and within 25% four times in five, though small ones can be far off."}, "notes": ["The gradients are for atoms at rest. Vzz is the tensor's principal value of largest size. A coupling is the size of eQVzz/h, for the isotope's tabulated quadrupole moment Q (Stone, IAEA, INDC(NDS)-0833, 2021).", "Spin–orbit coupling is left out, which can move the gradients at and beside I. In our tests it moved some heavy elements' by next to nothing, and Bi's in Bi₂Se₃ by over half.", "The remaining notes are on the crystal's structure and ground state.", "The gap of a halide in r²SCAN+rVV10 is typically 25 to 35% too narrow, by our tests.", "With spin–orbit coupling a gap in r²SCAN+rVV10 is usually too narrow, so it needn't be nearer the real one than the gap without."], "caution": "Some of these results are doubtful; see the notes after them.", "values": {"sites": {"Mg": {"Vzz_1e21_V_per_m2": 0.33, "asymmetry": 0.99, "isotope": "25Mg", "quadrupole_coupling_size_MHz": 1.57, "highest_NQR_line_MHz": 0.416}, "I": {"Vzz_1e21_V_per_m2": -3.79, "asymmetry": 1.0, "isotope": "127I", "quadrupole_coupling_size_MHz": 63.1, "highest_NQR_line_MHz": 16.7}, "Cl": {"Vzz_1e21_V_per_m2": -3.75, "asymmetry": 0.55, "Vzz_axis": "at 64° to its shortest bond (to Mg)", "isotope": "35Cl", "quadrupole_coupling_size_MHz": 7.41, "highest_NQR_line_MHz": 3.89}}}, "structure": {"cell": {"a": 13.783, "b": 3.945, "c": 6.65, "beta": 109.84}, "sites": [["Mg", "4i", 0.2505, 0, 0.2364], ["I", "4i", 0.3852, 0, 0.6761], ["Cl", "4i", 0.1518, 0, 0.8451]], "relaxed_in": "r²SCAN+rVV10", "starting_structure": "a calculated one from the Alexandria database"}, "ground_state": {"method": "r²SCAN+rVV10", "program": "dft", "energy_above_hull_meV_per_atom": 21, "magnetic_order": "none"}, "notes_on_the_results": {"notes": ["By Löwdin's projections, Cl's p orbital along the axis of Vzz holds 1.94 electrons, and the two across it 1.90 each on average. These counts move charge from anions to cations, so they compare only between sites with like neighbours, and to about 0.03 electron. In our tests an imbalance of under 0.2 electron followed the gradient poorly.", "Where the asymmetry is near 1, Vzz's sign and axis say little."]}, "run_times": {"this_property": ["r²SCAN+rVV10 single point with electric field gradients (6 atoms, 240 k-points): 22 s on 4 vCPUs (Intel Xeon).", "r²SCAN+rVV10 single point (6 atoms, 240 k-points): 25 s on 4 vCPUs (Intel Xeon).", "Together these used 3.1 vCPU-minutes."]}}